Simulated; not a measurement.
{"series": "On bare α-Al₂O₃(0001), one Al atom takes one CH₃COO after another", "what_changes": "their number", "about": "These values are gathered from the members' own records, and the series may have further members that aren't given here. A pair of members is compared in the methods that have both. The methods disagree on it if two put it in opposite orders, each by more than any stated margin, and it's otherwise too close to tell if one is within that margin. Signs are counted likewise. A percentage is null where the mean size is within the margin. Agreement between methods doesn't show that they're right.", "quantities": [{"quantity": "the energy to take up the last ligand from its acid, in eV", "methods_and_checks": ["A model of a step in thermal atomic layer etching. Materials and reagents are varied systematically, so this pair needn't be a known or workable etch. Each value is the energy of its equation's right side less the left, so a large positive one is a very unfavourable step. What isn't in square brackets is a gas. Each gas is the one written molecule, though some would condense or form dimers, as those of Al and Ga do strongly. Plane-wave PAW DFT, with no zero-point terms. Learned potentials proposed the structures, r²SCAN+rVV10 converged them, and any other method is a single point on those. RPBE has no dispersion term, so can put a state that dispersion binds, as it does a large adsorbed molecule, far too high. This sort missed our check against whether acetylacetone etches oxide powders continuously, a little or not at all, which tests only an order. Over 9 cases, the energy of an atom's whole removal from one flat face in r²SCAN+rVV10 put 7 of 20 like pairs (35%) in the measured order, where the mark was 75% and chance gives 50%. So these energies alone don't tell which oxides an acid etches. No other acid was tested. Split afterwards, 4 of 6 pairs of one valence were right, but only 3 of the other 14. The likely reason is that these energies lack the entropy of the gas that is used up, and so favour a metal that takes more ligands. With two or more ligands on the atom, one search alone can miss a far lower form. "], "members": [{"member": "1", "note": "[surface] + CH₃COOH → [Al with 1 CH₃COO, 1 H].", "r²SCAN+rVV10": -2.59, "HSE06-D3(BJ)": -2.49, "rev-vdW-DF2": -2.34, "RPBE": -1.8, "ωB97M-V": -2.49}, {"member": "2", "note": "[Al with 1 CH₃COO, 1 H] + CH₃COOH → [Al with 2 CH₃COO, 2 H]. With 2 CH₃COO, 1 of the surface's own O has changed site. That state's energy includes this, on which the methods can differ much. With 2 CH₃COO, the Al atom has moved 2.8 Å from its site.", "r²SCAN+rVV10": -3.52, "HSE06-D3(BJ)": -3.45, "rev-vdW-DF2": -3.18, "RPBE": -2.1, "ωB97M-V": -3.52}, {"member": "3", "note": "[Al with 2 CH₃COO, 2 H] + CH₃COOH → [Al with 3 CH₃COO, 3 H]. With 2 CH₃COO, 1 of the surface's own O has changed site. That state's energy includes this, on which the methods can differ much. With 2 CH₃COO, the Al atom has moved 2.8 Å from its site. With 3 CH₃COO, the Al atom has moved 5.6 Å from its site. Its own record lists a doubt.", "r²SCAN+rVV10": -2.79, "HSE06-D3(BJ)": -2.67, "rev-vdW-DF2": -2.52, "RPBE": -1.99, "ωB97M-V": -2.75}], "agreement": {"margin": 0.03, "all methods but RPBE": {"on_each_member's_sign": {"agree": 3, "disagree": 0}, "on_each_pair's_order": {"agree": 3, "disagree": 0}}, "all methods": {"on_each_member's_sign": {"agree": 3, "disagree": 0}, "on_each_pair's_order": {"agree": 3, "disagree": 0}}, "HSE06-D3(BJ) against r²SCAN+rVV10": {"on_each_member's_sign": {"agree": 3, "disagree": 0}, "on_each_pair's_order": {"agree": 3, "disagree": 0}, "mean_difference": 0.0967, "mean_absolute_difference_as_percent_of_the_mean_size": 3.3, "mean_absolute_difference_in_changes_between_members_as_percent_of_their_mean_size": 5.4}, "rev-vdW-DF2 against r²SCAN+rVV10": {"on_each_member's_sign": {"agree": 3, "disagree": 0}, "on_each_pair's_order": {"agree": 3, "disagree": 0}, "mean_difference": 0.287, "mean_absolute_difference_as_percent_of_the_mean_size": 9.7, "mean_absolute_difference_in_changes_between_members_as_percent_of_their_mean_size": 9.7}, "ωB97M-V against r²SCAN+rVV10": {"on_each_member's_sign": {"agree": 3, "disagree": 0}, "on_each_pair's_order": {"agree": 3, "disagree": 0}, "mean_difference": 0.0467, "mean_absolute_difference_as_percent_of_the_mean_size": 1.6, "mean_absolute_difference_in_changes_between_members_as_percent_of_their_mean_size": 10.8}, "RPBE against r²SCAN+rVV10": {"on_each_member's_sign": {"agree": 3, "disagree": 0}, "on_each_pair's_order": {"agree": 3, "disagree": 0}, "mean_difference": 1.0, "mean_absolute_difference_as_percent_of_the_mean_size": 33.8, "mean_absolute_difference_in_changes_between_members_as_percent_of_their_mean_size": 67.7}}}]}